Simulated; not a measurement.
{"formula": "Rb2(H3PO4)(SeO4)", "space_group": "Pc", "property": "phonon spectrum", "method": {"name": "harmonic phonons by finite displacements in r²SCAN", "program": "The DFT code for the forces and phonopy 4.13 for the interpolation, with our own scripts for the force constants and sums", "known_error": "In our tests of r²SCAN on insulators without moments, the highest optical frequency at Γ, without any longitudinal shift, was typically 1.3% from the measured one (91 crystals) and the entropy at 298 K 1.2% (62), with nine in ten within about 6 and 4%, but one soft polar mode was 30% too low."}, "notes": ["The force constants are from frozen waves at 8 distinct wavevectors, on a superlattice that is at least 14 Å across.", "The LO–TO splitting is from Born charges and ε∞ found by perturbation theory with r²SCAN.", "The optical frequencies at Γ are without the shift of the longitudinal modes.", "The sums over the modes are given whether or not the crystal survives to each temperature, and leave out anharmonicity and thermal expansion.", "An instability between the calculated wavevectors could be missed, as could a weak one to a uniform strain.", "The Debye temperature is that of a Debye spectrum with the same mean frequency, and can lie far from the usual one, which rests on the sound waves.", "The dispersion's lines are in the reciprocal axes of the conventional cell, and run from Γ up to the wave that doubles the primitive cell. A point with * is interpolated, which is least sure for the lowest branches, and can make a real mode imaginary. At ζ = 0 the longitudinal modes have their shift for that direction.", "Wavevectors q are in the reciprocal axes of the conventional cell.", "The remaining notes are on the crystal's structure and ground state.", "The gap in r²SCAN is typically 20 to 30% too narrow, by our tests."], "caution": "The crystal's structure or ground state is in some doubt; see the notes after the results.", "structure": {"cell": {"a": 7.478, "b": 7.7, "c": 9.683, "beta": 128.17}, "sites": [["Rb", "2a", 0, 0.0689, 0], ["Rb", "2a", 0.2165, 0.4373, 0.436], ["H", "2a", 0.5089, 0.3417, 0.8344], ["H", "2a", 0.6421, 0.2626, 0.2519], ["H", "2a", 0.7306, 0.2267, 0.6061], ["P", "2a", 0.762, 0.4449, 0.4727], ["Se", "2a", 0.469, 0.0626, 0.9695], ["O", "2a", 0.2641, 0.0791, 0.3829], ["O", "2a", 0.4327, 0.2181, 0.0687], ["O", "2a", 0.4662, 0.1527, 0.8125], ["O", "2a", 0.5202, 0.4756, 0.8333], ["O", "2a", 0.7202, 0.0285, 0.6138], ["O", "2a", 0.7846, 0.2935, 0.3761], ["O", "2a", 0.7589, 0.3571, 0.618], ["O", "2a", 0.9509, 0.4282, 0.0537]], "relaxed_in": "r²SCAN", "starting_structure": "a calculated one from the Materials Project"}, "values": {"has_imaginary_modes": false, "highest_frequency_cm-1": 2778, "optical_frequencies_at_gamma_cm-1": [23, 40, 44, 50, 60, 61, 65, 69, 72, 73, 75, 88, 90, 94, 95, 98, 101, 102, 105, 110, 116, 123, 124, 133, 133, 144, 147, 155, 194, 200, 200, 223, 248, 324, 327, 338, 340, 354, 366, 377, 384, 399, 410, 430, 434, 443, 444, 484, 496, 498, 509, 514, 520, 799, 811, 818, 820, 825, 831, 878, 879, 893, 895, 904, 908, 966, 973, 978, 995, 999, 1006, 1043, 1048, 1200, 1207, 1252, 1253, 1278, 1282, 1319, 1320, 2399, 2409, 2551, 2578, 2711, 2752], "highest_longitudinal_frequency_at_gamma_cm-1": 2778, "frequencies_at_zone_boundary_cm-1": {"q = (0, 1/2, 0)": [23, 27, 35, 38, 47, 54, 59, 60, 64, 67, 70, 72, 74, 80, 86, 88, 93, 95, 99, 101, 104, 104, 114, 119, 121, 122, 130, 130, 138, 142, 163, 164, 207, 217, 245, 252, 325, 332, 339, 354, 355, 361, 377, 381, 391, 409, 432, 439, 447, 464, 487, 489, 504, 513, 517, 521, 807, 809, 819, 822, 829, 856, 878, 879, 893, 894, 904, 921, 968, 969, 982, 991, 1001, 1015, 1043, 1048, 1200, 1215, 1254, 1255, 1279, 1282, 1320, 1320, 2412, 2487, 2550, 2598, 2761, 2769], "q = (0, 0, 1/2)": [26, 26, 29, 29, 57, 57, 61, 61, 67, 67, 70, 70, 76, 76, 84, 84, 95, 95, 97, 97, 107, 107, 113, 113, 123, 123, 133, 133, 146, 146, 168, 168, 204, 204, 240, 240, 325, 325, 336, 336, 359, 359, 384, 384, 406, 406, 437, 437, 450, 450, 492, 492, 505, 505, 517, 517, 809, 809, 820, 820, 830, 830, 879, 879, 895, 895, 906, 906, 970, 970, 993, 993, 1007, 1007, 1048, 1048, 1204, 1204, 1254, 1254, 1285, 1285, 1320, 1320, 2406, 2406, 2593, 2593, 2733, 2733], "q = (1/2, 0, 1/2)": [29, 29, 35, 35, 46, 46, 59, 59, 68, 68, 78, 78, 79, 79, 91, 91, 92, 92, 99, 99, 102, 102, 109, 109, 124, 124, 134, 134, 146, 146, 170, 170, 203, 203, 238, 238, 322, 322, 334, 334, 362, 362, 388, 388, 405, 405, 433, 433, 445, 445, 499, 499, 504, 504, 516, 516, 809, 809, 821, 821, 834, 834, 879, 879, 893, 893, 909, 909, 970, 970, 992, 992, 1008, 1008, 1048, 1048, 1208, 1208, 1254, 1254, 1280, 1280, 1322, 1322, 2407, 2407, 2563, 2563, 2732, 2732], "q = (1/2, 0, 0)": [35, 42, 48, 51, 52, 53, 60, 62, 67, 73, 76, 78, 81, 83, 83, 84, 90, 91, 98, 100, 104, 105, 109, 111, 120, 125, 132, 133, 145, 146, 157, 193, 197, 200, 223, 250, 318, 324, 332, 338, 353, 361, 380, 388, 403, 409, 434, 436, 449, 455, 486, 501, 501, 505, 512, 519, 799, 814, 816, 822, 830, 833, 879, 880, 895, 896, 904, 912, 970, 971, 979, 996, 1001, 1014, 1043, 1054, 1205, 1210, 1253, 1254, 1280, 1285, 1319, 1325, 2394, 2412, 2567, 2582, 2714, 2754], "q = (1/2, 1/2, 1/2)": [38, 38, 43, 43, 54, 54, 62, 62, 72, 72, 73, 73, 84, 84, 89, 89, 92, 92, 95, 95, 103, 103, 115, 115, 120, 120, 131, 131, 140, 140, 165, 165, 207, 207, 249, 249, 324, 324, 348, 348, 354, 354, 377, 377, 399, 399, 438, 438, 455, 455, 491, 491, 507, 507, 516, 516, 806, 806, 824, 824, 837, 837, 879, 879, 894, 894, 908, 908, 970, 970, 988, 988, 1010, 1010, 1047, 1047, 1208, 1208, 1255, 1255, 1282, 1282, 1320, 1320, 2430, 2430, 2576, 2576, 2734, 2734], "q = (0, 1/2, 1/2)": [43, 43, 47, 47, 57, 57, 59, 59, 62, 62, 73, 73, 76, 76, 87, 87, 93, 93, 97, 97, 101, 101, 117, 117, 119, 119, 132, 132, 139, 139, 164, 164, 206, 206, 250, 250, 328, 328, 348, 348, 353, 353, 375, 375, 401, 401, 437, 437, 459, 459, 487, 487, 506, 506, 515, 515, 806, 806, 822, 822, 839, 839, 879, 879, 895, 895, 906, 906, 971, 971, 990, 990, 1007, 1007, 1046, 1046, 1206, 1206, 1256, 1256, 1283, 1283, 1321, 1321, 2428, 2428, 2591, 2591, 2740, 2740], "q = (1/2, 1/2, 0)": [46, 47, 52, 52, 57, 59, 69, 71, 71, 74, 75, 76, 77, 79, 81, 86, 90, 93, 94, 94, 98, 100, 110, 114, 120, 123, 128, 133, 137, 144, 163, 165, 202, 216, 247, 248, 321, 325, 340, 350, 351, 353, 376, 379, 394, 407, 436, 443, 450, 460, 488, 492, 504, 507, 515, 517, 809, 809, 817, 822, 834, 839, 878, 879, 894, 895, 906, 907, 966, 977, 982, 993, 1005, 1009, 1043, 1052, 1207, 1209, 1252, 1256, 1281, 1284, 1319, 1324, 2405, 2452, 2554, 2600, 2729, 2734]}, "dispersion_cm-1": {"(ζ, 0, 0)": {"ζ = 0": [0, 0, 0, 23, 40, 44, 50, 60, 61, 65, 69, 72, 73, 75, 91, 94, 95, 96, 98, 101, 105, 110, 115, 117, 124, 126, 133, 136, 147, 147, 155, 194, 200, 200, 223, 249, 324, 327, 338, 340, 354, 366, 378, 384, 401, 410, 430, 435, 444, 457, 485, 496, 498, 509, 514, 520, 799, 811, 818, 820, 830, 831, 878, 879, 893, 895, 908, 911, 968, 973, 979, 995, 1006, 1016, 1043, 1048, 1207, 1208, 1253, 1253, 1282, 1284, 1320, 1324, 2399, 2409, 2569, 2578, 2711, 2772], "ζ = 1/4*": [20, 29, 34, 45, 48, 54, 60, 61, 62, 64, 66, 73, 75, 75, 87, 91, 93, 96, 99, 103, 104, 110, 111, 114, 122, 125, 133, 134, 145, 146, 156, 193, 199, 200, 223, 249, 321, 326, 335, 339, 353, 363, 379, 386, 402, 409, 432, 436, 447, 456, 485, 498, 499, 507, 514, 520, 799, 812, 817, 821, 830, 832, 879, 879, 894, 895, 906, 912, 970, 971, 979, 996, 1004, 1015, 1043, 1051, 1206, 1209, 1253, 1253, 1281, 1285, 1319, 1325, 2396, 2410, 2568, 2580, 2712, 2763], "ζ = 1/2": [35, 42, 48, 51, 52, 53, 60, 62, 67, 73, 76, 78, 81, 83, 83, 84, 90, 91, 98, 100, 104, 105, 109, 111, 120, 125, 132, 133, 145, 146, 157, 193, 197, 200, 223, 250, 318, 324, 332, 338, 353, 361, 380, 388, 403, 409, 434, 436, 449, 455, 486, 501, 501, 505, 512, 519, 799, 814, 816, 822, 830, 833, 879, 880, 895, 896, 904, 912, 970, 971, 979, 996, 1001, 1014, 1043, 1054, 1205, 1210, 1253, 1254, 1280, 1285, 1319, 1325, 2394, 2412, 2567, 2582, 2714, 2754]}, "(0, ζ, 0)": {"ζ = 0": [0, 0, 0, 23, 41, 45, 50, 60, 61, 65, 69, 73, 73, 75, 88, 91, 95, 98, 101, 102, 102, 106, 111, 117, 123, 126, 133, 133, 144, 147, 155, 198, 200, 211, 237, 248, 324, 327, 338, 339, 354, 367, 377, 392, 399, 416, 434, 436, 443, 454, 484, 496, 498, 513, 515, 531, 799, 817, 818, 822, 825, 858, 878, 881, 893, 895, 903, 923, 966, 973, 978, 995, 999, 1016, 1043, 1048, 1200, 1216, 1253, 1255, 1278, 1283, 1319, 1322, 2399, 2497, 2551, 2594, 2752, 2778], "ζ = 1/4*": [13, 19, 32, 41, 43, 47, 54, 60, 60, 65, 67, 73, 75, 77, 83, 90, 94, 97, 101, 102, 103, 105, 111, 120, 122, 123, 130, 133, 141, 145, 158, 177, 200, 227, 236, 249, 325, 329, 337, 346, 358, 363, 376, 387, 395, 412, 429, 441, 447, 458, 485, 492, 501, 514, 516, 526, 802, 814, 819, 822, 827, 857, 878, 880, 893, 894, 904, 922, 967, 972, 980, 993, 1000, 1015, 1043, 1048, 1200, 1216, 1254, 1255, 1279, 1283, 1319, 1322, 2405, 2492, 2551, 2596, 2755, 2775], "ζ = 1/2": [23, 27, 35, 38, 47, 54, 59, 60, 64, 67, 70, 72, 74, 80, 86, 88, 93, 95, 99, 101, 104, 104, 114, 119, 121, 122, 130, 130, 138, 142, 163, 164, 207, 217, 245, 252, 325, 332, 339, 354, 355, 361, 377, 381, 391, 409, 432, 439, 447, 464, 487, 489, 504, 513, 517, 521, 807, 809, 819, 822, 829, 856, 878, 879, 893, 894, 904, 921, 968, 969, 982, 991, 1001, 1015, 1043, 1048, 1200, 1215, 1254, 1255, 1279, 1282, 1320, 1320, 2412, 2487, 2550, 2598, 2761, 2769]}, "(0, 0, ζ)": {"ζ = 0": [0, 0, 0, 23, 40, 44, 50, 60, 61, 66, 69, 72, 74, 75, 91, 92, 94, 96, 98, 102, 105, 111, 111, 117, 124, 125, 133, 133, 145, 147, 158, 194, 200, 202, 223, 249, 324, 327, 338, 340, 355, 366, 380, 384, 401, 410, 430, 437, 444, 457, 496, 496, 499, 509, 514, 520, 807, 811, 820, 820, 829, 831, 879, 879, 893, 897, 905, 908, 966, 973, 989, 995, 1006, 1010, 1048, 1050, 1201, 1207, 1253, 1254, 1282, 1287, 1319, 1320, 2406, 2409, 2578, 2604, 2711, 2762], "ζ = 1/4*": [14, 14, 27, 38, 39, 53, 53, 55, 64, 66, 68, 71, 73, 79, 87, 92, 94, 96, 98, 103, 105, 105, 112, 115, 124, 124, 133, 133, 146, 146, 160, 182, 203, 204, 229, 247, 324, 327, 337, 338, 356, 363, 382, 384, 403, 409, 433, 438, 445, 456, 492, 494, 502, 508, 515, 519, 808, 810, 820, 820, 829, 831, 879, 879, 893, 897, 905, 907, 967, 972, 990, 995, 1006, 1009, 1048, 1049, 1202, 1206, 1253, 1254, 1283, 1287, 1319, 1320, 2405, 2407, 2583, 2601, 2717, 2753], "ζ = 1/2": [26, 26, 29, 29, 57, 57, 61, 61, 67, 67, 70, 70, 76, 76, 84, 84, 95, 95, 97, 97, 107, 107, 113, 113, 123, 123, 133, 133, 146, 146, 168, 168, 204, 204, 240, 240, 325, 325, 336, 336, 359, 359, 384, 384, 406, 406, 437, 437, 450, 450, 492, 492, 505, 505, 517, 517, 809, 809, 820, 820, 830, 830, 879, 879, 895, 895, 906, 906, 970, 970, 993, 993, 1007, 1007, 1048, 1048, 1204, 1204, 1254, 1254, 1285, 1285, 1320, 1320, 2406, 2406, 2593, 2593, 2733, 2733]}}, "density_of_states": {"bin_width_cm-1": 200, "percent_of_modes": [36, 14, 13, 0, 18, 4, 9, 0, 0, 0, 0, 0, 4, 2]}, "mean_frequency_cm-1": 624, "mean_frequency_by_element_cm-1": {"Rb": 77, "H": 1529, "P": 619, "Se": 326, "O": 459}, "debye_temperature_of_the_mean_frequency_K": 1197, "widest_gap_cm-1": 1069, "branch_groups": [{"branches": 30, "range_cm-1": [0, 147], "kinetic_energy_percent": {"O": 44, "Rb": 40, "Se": 10}}, {"branches": 6, "range_cm-1": [155, 252], "kinetic_energy_percent": {"O": 84}}, {"branches": 6, "range_cm-1": [318, 367], "kinetic_energy_percent": {"O": 95}}, {"branches": 4, "range_cm-1": [375, 416], "kinetic_energy_percent": {"O": 83, "Se": 13}}, {"branches": 4, "range_cm-1": [428, 464], "kinetic_energy_percent": {"O": 83, "Se": 12}}, {"branches": 6, "range_cm-1": [484, 531], "kinetic_energy_percent": {"O": 75, "P": 20}}, {"branches": 6, "range_cm-1": [799, 858], "kinetic_energy_percent": {"O": 82, "Se": 15}}, {"branches": 2, "range_cm-1": [878, 881], "kinetic_energy_percent": {"O": 92}}, {"branches": 4, "range_cm-1": [893, 923], "kinetic_energy_percent": {"H": 49, "O": 41}}, {"branches": 6, "range_cm-1": [966, 1016], "kinetic_energy_percent": {"O": 41, "H": 33, "P": 24}}, {"branches": 2, "range_cm-1": [1043, 1054], "kinetic_energy_percent": {"H": 87}}, {"branches": 2, "range_cm-1": [1200, 1216], "kinetic_energy_percent": {"O": 46, "H": 30, "P": 24}}, {"branches": 2, "range_cm-1": [1252, 1257], "kinetic_energy_percent": {"H": 87}}, {"branches": 2, "range_cm-1": [1278, 1287], "kinetic_energy_percent": {"H": 81}}, {"branches": 2, "range_cm-1": [1319, 1325], "kinetic_energy_percent": {"H": 84}}, {"branches": 2, "range_cm-1": [2394, 2497], "kinetic_energy_percent": {"H": 92}}, {"branches": 2, "range_cm-1": [2550, 2604], "kinetic_energy_percent": {"H": 92}}, {"branches": 2, "range_cm-1": [2711, 2778], "kinetic_energy_percent": {"H": 93}}], "zero_point_energy_meV_per_atom": 116.1, "vibrational_free_energy_meV_per_atom": {"50 K": 115, "100 K": 112, "200 K": 100, "298 K": 81, "600 K": -6, "1000 K": -168}, "vibrational_entropy_J_per_K_mol_atoms": {"50 K": 3.4, "100 K": 8.3, "200 K": 15.6, "298 K": 21.1, "600 K": 33.4, "1000 K": 44.3}, "isochoric_heat_capacity_J_per_K_mol_atoms": {"50 K": 5.3, "100 K": 8.7, "200 K": 12.5, "298 K": 15.2, "600 K": 20.0, "1000 K": 22.4}, "isochoric_specific_heat_at_298_K_J_per_g_K": 0.554, "mean_on_site_force_constant_N_per_m": {"Rb": 35, "H": 171, "P": 1060, "Se": 963, "O": 339}, "rms_displacement_along_one_axis_at_298_K_Å": {"Rb": 0.156, "H": 0.186, "P": 0.137, "Se": 0.13, "O": 0.169}, "rms_displacement_along_one_axis_at_0_K_Å": {"Rb": 0.055, "H": 0.127, "P": 0.053, "Se": 0.045, "O": 0.073}, "rms_displacement_by_axis_at_298_K_Å": {"Rb": {"a": 0.153, "b": 0.154, "c": 0.156}, "H": {"a": 0.195, "b": 0.178, "c": 0.187}, "P": {"a": 0.146, "b": 0.128, "c": 0.141}, "Se": {"a": 0.137, "b": 0.12, "c": 0.136}, "O": {"a": 0.182, "b": 0.156, "c": 0.172}}}, "ground_state": {"method": "r²SCAN", "program": "dft", "energy_above_hull_meV_per_atom": 0, "magnetic_order": "none"}, "notes_on_the_results": {"notes": ["The zone's boundary is listed only where a wave doubles the cell. The softest mode there has 40% of its kinetic energy on Rb, 33% on O and 25% on Se.", "The remaining notes are on the crystal's structure and ground state.", "Learned potentials relaxed some other structures of this formula and put them higher, and DFT didn't calculate them, so one may still be lower."]}, "run_times": {"this_property": ["r²SCAN single point (30 atoms, 32 k-points): 47 s on 4 vCPUs (Intel Xeon).", "r²SCAN single point, 407 runs: from 7 s (30 atoms, 32 k-points) to 58 s (60 atoms, 16 k-points) on 16 vCPUs, summing to 2.5 h.", "r²SCAN DFPT permittivity and Born charges with their ground state (30 atoms, 3×3×3 k-mesh, further k-points of its own for the field's response): 37 s on 16 vCPUs (Intel Xeon).", "phonopy, phonon spectrum and thermal properties from given force constants (30 atoms): 9 s on 4 vCPUs (AMD EPYC).", "phonopy, phonon density of states from given force constants (30 atoms): 4 s on 4 vCPUs (AMD EPYC).", "phonopy, phonon dispersion from given force constants (30 atoms): 3 s on 4 vCPUs (AMD EPYC).", "Together these used 41 vCPU-hours."]}}